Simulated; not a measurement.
{"formula": "Sc3Ir", "space_group": "Immm", "property": "Bader charges", "method": {"name": "r²SCAN, with Bader's analysis of the density", "program": "our DFT code", "known_error": "In our tests on over 100 crystals, our DFT code's and VASP's mean charges of an element differed by 0.01 e in the median, and by about 0.3 e at most, in perchlorates, where our DFT code's match a calculation with all the electrons."}, "notes": ["Sites are numbered by element in the order of the structure's list, and are given only where an element's atoms differ by 0.05 e or more.", "A Bader charge is not an oxidation state: in a salt it's usually smaller, and in an alloy it also counts how the atoms share the space.", "Our own script averages the atoms' charges, and gives any maximum of the density on a bond between two like atoms of a non-metal or metalloid to those atoms.", "Electrons between the atoms, as in an electride, count as an atom's unless the density has a maximum there.", "The values leave out spin–orbit coupling."], "caution": "The crystal's structure or ground state is in some doubt; see the notes after the results.", "values": {"mean_charges_e": {"Sc": 1.0, "Ir": -3.0}, "charges_of_unlike_sites_e": {"Sc1": 0.85, "Sc2": 1.08}, "mean_basin_volumes_Å3": {"Sc": 15.3, "Ir": 35.3}}, "structure": {"cell": {"a": 3.391, "b": 4.816, "c": 9.954}, "sites": [["Sc", "2a", 0, 0, 0], ["Sc", "4j", 0.5, 0, 0.2942], ["Ir", "2c", 0.5, 0.5, 0]], "relaxed_in": "r²SCAN", "starting_structure": "a calculated one from the Alexandria database"}, "ground_state": {"method": "r²SCAN", "program": "our DFT code", "energy_above_hull_meV_per_atom": 94, "magnetic_order": "none"}, "notes_on_the_results": {"notes": ["The remaining notes are on the crystal's structure and ground state.", "Another structure of this formula, one built by analogy with a form of Lu₃Ir, in space group Pnma, lies 58 meV per atom below the crystal."]}, "run_times": {"this_property": ["Our DFT code, r²SCAN single point with Bader charges (4 atoms, 2,560 k-points): 29 s on 4 vCPUs (Intel Xeon)."]}}